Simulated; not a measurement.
{"formula": "CdSe", "space_group": "P6_3mc", "property": "the elastic constants, and the bulk, shear and Young's moduli", "method": {"name": "small strains, starting from the crystal as relaxed in LDA", "program": "our DFT code", "run_in": "LDA", "as_run": ["Our DFT code strained the relaxed crystal, in LDA."], "in_general": "The cell is strained slightly along each independent direction, its atoms are relaxed, and the elastic constants are read from the stresses, in the ground state's own method and magnetic order. The moduli are Hill's means for a dense polycrystal at 0 K. They say how a perfect crystal gives at first, and nothing of when it yields or breaks. Our DFT code, VASP or ABINIT gives the forces and stresses, and our own scripts fit the constants to them. Outside our DFT code they also relax the atoms, and they correct VASP's stress for its cutoff."}, "notes": ["Our DFT code strained the relaxed crystal, in LDA."], "structure": {"cell": {"a": 4.249, "c": 6.939}, "sites": [["Cd", "2b", "1/3", "2/3", 0], ["Se", "2b", "1/3", "2/3", 0.3755]], "relaxed_in": "LDA", "starting_structure": "a measured one from the Crystallography Open Database"}, "values": {"bulk_modulus_in_GPa": 58, "shear_modulus_in_GPa": 16, "Young's_modulus_in_GPa": 44}, "notes_on_the_results": {"notes": ["Elastic constants in GPa (atoms relaxed under strains of about 1%, x along a and y in the plane of a and b): C₁₁ = 79.9, C₁₂ = 49.6, C₁₃ = 42.2, C₃₃ = 90.7, C₄₄ = 13.6.", "A polycrystal, by Hill's mean: bulk modulus 57.6 GPa, shear modulus 15.9 GPa, Young's modulus 43.7 GPa, Poisson's ratio 0.37."]}, "run_times": {"this_calculation": ["Our DFT code, LDA relaxation in a fixed cell for the elastic constants, 4 runs (4 atoms, 3,179 k-points, 3 steps): 24 to 56 s each on 16 vCPUs (Intel Xeon), summing to 2.6 min."]}}